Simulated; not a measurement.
{"material": "amorphous SiO₂/largely crystalline HfO₂ with an oxide layer of 75% Sn and 25% Ce", "family": "dipole layers between amorphous silica and largely crystalline hafnia", "design": {"dopant": "Sn", "codopant": "Ce", "share": 25}, "added_cations_1e14_per_cm2": {"Ce": 1.81, "Sn": 5.44}, "method": "Learned potentials made this structure. NEP89 quenched the two films, and PET-MAD relaxed them, and then, with every mass set to 25 u, melted the middle of the stack at 5000 K, held it at 3200 K for 4.5 ps, cooled it to 1400 K in 9 ps and then to 100 K, and relaxed it. r²SCAN at 500 eV (PAW, Γ point, dipole correction) then relaxed it for up to 12 steps, towards 0.12 eV/Å. Atoms tagged 0 stayed where the potentials put them, and those tagged 2 moved as one body. The undoped stacks' and crystalline oxides' values were calculated beforehand in the DFT code, with the same PAW files. A threshold shift is the vacuum step of a blank, which is the same stack with a layer of HfO₂, less this stack's.", "check_against_measurements": "This method missed its check: for six elements, differences between mean shifts were 0.32 V off, where 0.25 was allowed and predicting no change gives 0.44. That supports a large change's direction, and not its size. The other quantities are unchecked. No measured shift was compared for Ce. No measured shift was compared for Sn.", "limits": "There is no silicon channel, gate metal or fixed charge, and the layer was put at the interface by hand. The potentials have no explicit long-range electrostatics. PET-MAD's energies favour large dipoles more than r²SCAN's do, so it probably exaggerates differences between layers. The slab's free faces can set its gap. The melt's height is fixed by an assumed volume for each oxide, which the added thickness mostly repeats.", "note": "This is one small glass. Its step scatters from glass to glass by 0.6 to 1.2 V, depending on the layer, so only the mean of many is a prediction. A state's shares are as the DFT code divides it among the atoms, and another division would give other shares.", "zero_of_the_shifts": "The blank only adds HfO₂ to HfO₂, which should shift nothing, yet its vacuum step lies 0.26 ± 0.05 V from that of the stack with no layer, for an unknown cause. So the zero of these shifts is unsure by about that much, and those from the blank were mostly more negative than the measured ones. This layer's mean shift is negative from the blank and positive from the stack with no layer, so the calculation doesn't show which way it moves a threshold.", "threshold_shift_of_all_cells_V": {"mean": -0.17, "standard_error": 0.061, "cells": 120, "mean_from_the_stack_with_no_layer": 0.108}, "r2SCAN": {"vacuum_step_hafnia_less_silica_eV": -2.0, "slab_gap_eV": 1.556, "highest_filled_state_shares": {"O": 0.97, "Si": 0.02, "Hf": 0.0, "Sn": 0.01, "Ce": 0.0}, "lowest_empty_state_shares": {"O": 0.05, "Si": 0.0, "Hf": 0.01, "Sn": 0.0, "Ce": 0.95}, "threshold_shift_V": 0.506, "largest_force_left_eV_per_angstrom": 0.057, "dopants": {"Ce": {"effective_coordination_number": 5.44, "oxygen_bond_angstrom": 2.261, "share_of_its_oxygens_on_Si": 0.18, "share_of_its_oxygens_on_Hf": 0.73}, "Sn": {"effective_coordination_number": 4.78, "oxygen_bond_angstrom": 2.018, "share_of_its_oxygens_on_Si": 0.33, "share_of_its_oxygens_on_Hf": 0.5}}, "Si_O_Si_bridges": 44, "oxygens_on_one_Si": 9, "O_O_bonds": 0}, "HSE06_on_that_structure": {"vacuum_step_hafnia_less_silica_eV": -2.114, "slab_gap_eV": 3.109}, "structure_from_the_learned_potentials": {"cell_angstrom": [10.5, 10.5, 29.0], "elements": "O Si Si O O Si Si O O Si O O Si O O O O O Si O O O O O O O O O Si O O Si O O O Si Si O O O Si O O O Si O O Si O O Si Si Si O Si O O O O Si O O Si Si Si O Si Si O O O O Hf Hf O Hf Hf O O O Hf Hf O O O O O O O O O O Hf O O O Hf Hf Hf O O O O O O Hf O Hf O O O O O O O O O Hf Hf Hf O O O Hf O O O Hf O O Hf Hf Hf O O Hf O O Hf O O Hf O Hf O O Sn Ce Sn O O O Sn O Sn O Sn O O Sn O O O O Ce O O O", "tags": "100010111110100100110000101010101110111100001000010111000110101000100110121112112212122212122221121221112221121211222221211111121211212222111122111111111111111111111111", "positions_angstrom": [[0.102, 0.102, 9.979], [2.773, 7.508, 6.072], [5.548, 6.995, 6.877], [3.584, 1.217, 7.818], [2.555, 1.119, 10.199], [3.217, 6.475, 8.583], [9.717, 5.654, 10.563], [3.158, 4.977, 12.668], [4.672, 10.118, 9.97], [5.314, 9.64, 11.43], [8.43, 2.476, 9.126], [2.497, 7.604, 7.672], [1.424, 0.914, 13.888], [8.548, 8.969, 5.915], [0.393, 4.509, 6.651], [7.922, 4.566, 18.118], [6.854, 7.806, 7.389], [10.115, 5.268, 9.014], [3.966, 0.993, 9.395], [4.136, 9.623, 12.545], [9.142, 8.653, 8.485], [6.147, 5.694, 6.115], [2.276, 0.732, 5.685], [8.913, 0.657, 7.452], [0.528, 6.243, 11.299], [10.33, 0.14, 5.307], [1.003, 1.139, 12.323], [8.212, 4.478, 7.358], [1.379, 0.327, 10.971], [4.796, 1.503, 5.535], [9.427, 4.138, 11.109], [2.027, 4.667, 6.605], [2.911, 6.868, 10.12], [0.948, 4.842, 18.254], [5.008, 2.166, 9.786], [0.05, 9.358, 8.905], [5.49, 3.694, 9.586], [2.637, 1.833, 14.349], [6.2, 8.308, 11.391], [2.216, 7.417, 12.533], [6.69, 4.342, 6.816], [7.545, 0.778, 5.191], [4.416, 7.71, 5.92], [2.776, 3.269, 6.195], [7.76, 0.455, 11.38], [5.593, 3.934, 7.958], [2.401, 5.958, 5.637], [9.656, 5.201, 7.467], [9.346, 6.672, 6.856], [8.207, 1.98, 11.674], [8.824, 0.057, 5.92], [4.675, 4.739, 12.116], [1.591, 7.45, 10.902], [0.737, 8.124, 9.677], [1.202, 10.078, 6.012], [2.55, 5.073, 8.093], [4.798, 6.534, 8.237], [8.432, 6.608, 10.809], [4.507, 4.617, 10.478], [6.364, 1.635, 5.948], [6.881, 3.973, 10.381], [6.475, 1.238, 7.53], [8.271, 3.172, 10.592], [3.366, 1.736, 6.302], [7.773, 1.135, 8.514], [0.888, 9.844, 7.603], [2.775, 8.901, 13.006], [8.456, 7.984, 7.18], [6.737, 3.186, 5.703], [5.679, 5.892, 12.633], [7.592, 0.15, 9.786], [1.851, 8.677, 5.419], [4.358, 8.607, 19.728], [4.448, 2.124, 23.383], [9.686, 9.866, 20.199], [9.606, 5.933, 18.49], [2.765, 5.899, 18.469], [2.697, 0.975, 23.807], [7.831, 9.551, 17.849], [4.397, 4.45, 18.096], [2.694, 10.041, 22.28], [6.2, 10.04, 22.278], [2.504, 7.368, 19.787], [4.447, 3.377, 21.801], [3.566, 8.0, 14.373], [6.2, 8.667, 23.748], [9.698, 8.666, 23.759], [7.958, 8.629, 21.796], [7.627, 7.09, 18.543], [2.695, 6.228, 23.808], [2.696, 9.868, 20.006], [4.448, 0.652, 21.992], [9.695, 4.786, 22.284], [7.947, 5.904, 21.988], [6.198, 0.975, 23.806], [8.981, 6.464, 16.509], [7.652, 8.054, 16.475], [4.447, 7.374, 23.38], [4.365, 3.034, 19.57], [0.939, 8.628, 21.796], [7.95, 3.379, 21.799], [0.979, 6.713, 14.999], [6.204, 9.502, 20.199], [0.838, 9.864, 18.073], [0.946, 0.655, 21.991], [2.694, 4.788, 22.286], [4.446, 5.902, 21.993], [0.923, 3.245, 19.496], [6.214, 4.559, 20.113], [6.199, 3.416, 23.754], [9.56, 2.416, 18.699], [7.949, 0.655, 21.988], [9.689, 4.546, 20.15], [9.683, 7.328, 19.929], [0.946, 3.377, 21.804], [2.693, 8.667, 23.748], [6.197, 6.226, 23.807], [7.949, 2.122, 23.382], [6.197, 4.788, 22.283], [10.018, 2.192, 16.563], [4.448, 8.627, 21.796], [5.923, 6.954, 16.556], [8.269, 1.244, 16.109], [8.063, 8.761, 19.694], [7.749, 8.111, 14.198], [4.82, 6.786, 19.158], [1.3, 2.123, 17.555], [7.949, 7.374, 23.379], [4.749, 9.44, 17.957], [9.693, 3.414, 23.758], [0.82, 8.575, 19.666], [4.452, 8.46, 16.207], [0.944, 7.375, 23.381], [2.516, 2.028, 19.81], [9.694, 6.223, 23.808], [9.697, 10.036, 22.282], [9.697, 0.971, 23.809], [0.945, 5.903, 21.992], [6.112, 5.617, 18.242], [9.71, 9.005, 15.738], [3.101, 7.086, 16.858], [7.945, 3.276, 19.658], [2.697, 3.417, 23.759], [0.946, 2.121, 23.386], [6.377, 2.122, 19.211], [8.542, 5.604, 13.397], [7.329, 6.988, 12.446], [8.531, 10.241, 14.375], [9.732, 5.66, 14.877], [3.444, 4.678, 15.383], [6.245, 9.539, 15.749], [0.128, 1.097, 14.864], [1.075, 8.557, 16.374], [0.644, 7.316, 17.913], [4.181, 3.019, 14.566], [8.76, 10.041, 12.272], [2.477, 0.584, 18.188], [10.031, 3.911, 15.698], [6.283, 0.318, 12.034], [2.773, 6.129, 14.201], [5.088, 3.319, 12.846], [4.216, 1.54, 18.091], [1.772, 9.791, 13.97], [1.91, 9.332, 11.45], [6.224, 0.827, 17.232], [5.444, 2.055, 15.706], [2.735, 9.759, 16.433], [2.742, 4.506, 20.108]]}, "structure_after_r2SCAN": {"cell_angstrom": [10.5, 10.5, 29.0], "elements": "O Si Si O O Si Si O O Si O O Si O O O O O Si O O O O O O O O O Si O O Si O O O Si Si O O O Si O O O Si O O Si O O Si Si Si O Si O O O O Si O O Si Si Si O Si Si O O O O Hf Hf O Hf Hf O O O Hf Hf O O O O O O O O O O Hf O O O Hf Hf Hf O O O O O O Hf O Hf O O O O O O O O O Hf Hf Hf O O O Hf O O O Hf O O Hf Hf Hf O O Hf O O Hf O O Hf O Hf O O Sn Ce Sn O O O Sn O Sn O Sn O O Sn O O O O Ce O O O", "tags": "100010111110100100110000101010101110111100001000010111000110101000100110121112112212122212122221121221112221121211222221211111121211212222111122111111111111111111111111", "positions_angstrom": [[0.034, 0.18, 9.882], [2.773, 7.508, 6.072], [5.548, 6.995, 6.877], [3.584, 1.217, 7.818], [2.408, 1.49, 10.077], [3.217, 6.475, 8.583], [9.549, 5.559, 10.523], [2.756, 5.129, 12.37], [4.445, 10.194, 10.021], [5.136, 9.596, 11.394], [8.345, 2.481, 9.165], [2.497, 7.604, 7.672], [1.022, 1.061, 13.728], [8.548, 8.969, 5.915], [0.393, 4.509, 6.651], [7.33, 4.454, 17.848], [6.854, 7.806, 7.389], [10.115, 5.268, 9.014], [3.846, 1.097, 9.412], [4.075, 9.457, 12.604], [9.142, 8.653, 8.485], [6.147, 5.694, 6.115], [2.276, 0.732, 5.685], [8.913, 0.657, 7.452], [0.381, 6.058, 11.282], [10.33, 0.14, 5.307], [0.713, 1.45, 12.17], [8.212, 4.478, 7.358], [1.263, 0.646, 10.86], [4.796, 1.503, 5.535], [9.293, 4.07, 11.113], [2.027, 4.667, 6.605], [2.831, 6.782, 10.112], [0.373, 4.766, 18.025], [4.997, 2.164, 9.8], [0.05, 9.358, 8.905], [5.415, 3.698, 9.567], [2.125, 2.022, 14.373], [6.01, 8.267, 11.158], [1.815, 7.67, 12.314], [6.69, 4.342, 6.816], [7.545, 0.778, 5.191], [4.416, 7.71, 5.92], [2.776, 3.269, 6.195], [7.645, 0.378, 11.317], [5.593, 3.934, 7.958], [2.401, 5.958, 5.637], [9.656, 5.201, 7.467], [9.346, 6.672, 6.856], [8.012, 1.914, 11.685], [8.824, 0.057, 5.92], [4.304, 4.785, 11.982], [1.427, 7.184, 10.795], [0.704, 8.175, 9.782], [1.202, 10.078, 6.012], [2.55, 5.073, 8.093], [4.798, 6.534, 8.237], [8.294, 6.555, 10.726], [4.339, 4.609, 10.351], [6.364, 1.635, 5.948], [6.76, 3.991, 10.433], [6.475, 1.238, 7.53], [8.11, 3.129, 10.634], [3.366, 1.736, 6.302], [7.773, 1.135, 8.514], [0.888, 9.844, 7.603], [2.49, 9.124, 12.792], [8.456, 7.984, 7.18], [6.737, 3.186, 5.703], [5.289, 5.94, 12.524], [7.51, 0.112, 9.734], [1.851, 8.677, 5.419], [3.758, 8.495, 19.49], [3.848, 2.007, 23.126], [9.078, 9.76, 19.93], [9.007, 5.852, 18.248], [2.196, 5.797, 18.232], [2.096, 0.859, 23.55], [7.287, 9.405, 17.551], [3.804, 4.347, 17.824], [2.094, 9.925, 22.022], [5.6, 9.923, 22.021], [1.896, 7.262, 19.536], [3.847, 3.26, 21.544], [3.006, 8.042, 14.247], [5.599, 8.551, 23.491], [9.097, 8.55, 23.502], [7.358, 8.512, 21.539], [7.023, 6.96, 18.309], [2.095, 6.112, 23.551], [2.119, 9.763, 19.778], [3.847, 0.536, 21.735], [9.095, 4.67, 22.027], [7.347, 5.788, 21.731], [5.598, 0.858, 23.549], [8.395, 6.378, 16.247], [7.041, 7.924, 16.171], [3.847, 7.258, 23.122], [3.808, 2.95, 19.324], [0.339, 8.512, 21.539], [7.349, 3.262, 21.542], [0.466, 6.628, 14.698], [5.616, 9.388, 19.95], [0.322, 9.767, 17.853], [0.346, 0.539, 21.733], [2.094, 4.671, 22.029], [3.846, 5.785, 21.736], [0.363, 3.16, 19.262], [5.607, 4.448, 19.844], [5.598, 3.3, 23.497], [8.988, 2.321, 18.466], [7.349, 0.539, 21.73], [9.095, 4.45, 19.897], [9.069, 7.214, 19.714], [0.346, 3.261, 21.546], [2.093, 8.551, 23.49], [5.597, 6.11, 23.549], [7.349, 2.006, 23.124], [5.597, 4.672, 22.026], [9.496, 2.129, 16.361], [3.848, 8.51, 21.539], [5.317, 6.863, 16.31], [7.793, 1.126, 15.9], [7.461, 8.646, 19.426], [7.316, 8.024, 14.038], [4.201, 6.681, 18.864], [0.756, 2.047, 17.37], [7.348, 7.258, 23.122], [4.22, 9.376, 17.772], [9.093, 3.298, 23.5], [0.205, 8.469, 19.423], [3.919, 8.436, 16.014], [0.344, 7.259, 23.123], [1.962, 1.94, 19.598], [9.094, 6.106, 23.551], [9.097, 9.92, 22.024], [9.097, 0.855, 23.552], [0.344, 5.787, 21.735], [5.528, 5.507, 17.981], [9.388, 8.956, 15.472], [2.389, 7.156, 16.674], [7.38, 3.187, 19.406], [2.097, 3.301, 23.502], [0.346, 2.005, 23.128], [5.84, 2.004, 18.963], [8.038, 5.455, 13.225], [6.999, 6.91, 12.251], [8.209, 10.18, 14.219], [9.254, 5.576, 14.67], [3.0, 4.828, 15.159], [5.644, 9.466, 15.523], [-0.343, 1.119, 14.642], [0.68, 8.452, 16.21], [-0.027, 7.248, 17.682], [3.735, 3.114, 14.496], [8.677, 9.965, 12.168], [1.937, 0.508, 17.985], [9.522, 3.853, 15.528], [6.2, 0.183, 12.034], [2.278, 6.203, 13.916], [4.608, 3.37, 12.761], [3.674, 1.471, 17.872], [1.489, 9.992, 13.78], [2.006, 9.835, 11.369], [5.688, 0.721, 17.024], [5.015, 2.131, 15.583], [2.254, 9.795, 16.252], [2.164, 4.414, 19.852]]}, "run_times": ["melt and quench of 2 cells with the learned potential PET-MAD, 64 runs (168 atoms): 2,030 to 7,468 s each on 4 vCPUs (AMD EPYC, Intel Xeon).", "r²SCAN relaxation, 128 runs (168 atoms): 374 to 7,427 s each on 16 vCPUs (AMD EPYC, Intel Xeon).", "HSE06 single point, 3 runs (168 atoms): 549 to 1,929 s each on 16 vCPUs (AMD EPYC, Intel Xeon)."]}